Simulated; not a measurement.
{"molecule": "RhCl2Br", "what": "The cross section and rate for the ionisation of bromodichlororhodium by electrons, with its polarisability, in the gas", "formula": "BrCl2Rh", "about": "Each species is calculated as one molecule in vacuum, in its lowest form found. Molecules are chosen to fill series, and some have never been made.", "series": ["The ions of MCl2Br, in the gas", "The ions of RhCl2X, in the gas", "The ions of RhClₙBr, in the gas", "The ions of RhCl₃₋ₙBrₙ, in the gas"], "method": {"structure": "The lowest form found of the neutral, a singlet, from starts that the learned potential OrbMol-v2 proposed. It was relaxed in ωB97X-D3(BJ), in PySCF.", "cross_section": "The binary-encounter-Bethe (BEB) model of Kim and Rudd (Phys. Rev. A 50, 3954), a formula with no fitted constant, on the binding and kinetic energies of Hartree–Fock orbitals from PySCF 2.15.1. Those are in def2-TZVP. The level with the largest share (76%) of the orbital that ωB97X-D3(BJ)'s ion lacks is moved to ωB97M-V's vertical ionisation energy, as is any that lies above that, and the others keep Hartree–Fock's energies, which are often too deep. The rates depend strongly on those levels, so they're rougher than the peak. It's the total over all the ions that a collision gives, but leaves out excitation followed by autoionisation. Orbitals of like energies are listed together. Atoms beyond Ne have that basis uncontracted, and SBKJC core potentials, after Huo and Kim (Chem. Phys. Lett. 319, 576). Ionisation from those cores is left out.", "on_G₀W₀'s_levels": "The same sum, on ωB97X-D3(BJ)'s orbitals in that basis, with their binding energies from PySCF's G₀W₀ (density-fitted, by analytic continuation), and with no level moved. Each estimates a band of the photoelectron spectrum, without spin–orbit coupling, though beyond about 20 eV a real band often breaks up into satellites. Levels that DFT puts deeper than 40 eV only keep DFT's energies, and are marked so. A level's make-up is Löwdin's, in the free atoms' orbitals.", "dipole_and_polarisability": "ωB97M-V without its VV10 term, in PySCF, with all electrons in x2c-TZVPPall and diffuse functions. The polarisability is the electronic part alone, from the dipole in small static fields."}, "checks_against_measurements": ["On 1 measured peak cross section of a transition metal's compound, BEB on Hartree–Fock's levels is off by 0.30 Å² (2.0%), but that is too few to judge. BEB on G₀W₀'s levels is off by 9.7%.", "The rates, and the cross sections away from the peak, aren't checked.", "On 23 measured first photoelectron bands of transition metals' compounds (mostly closed shells), G₀W₀ is off by a mean of 0.25 eV (2.6%) and at most 0.7 eV, which passes the limit of 5% that was set beforehand. Their deeper levels aren't checked.", "On 16 measured polarisabilities (of hydrides, halides, three metallocenes and OsO4), ωB97M-V is off by a mean of 0.31 Å³ (3.6%), which passes the limit of 6% that was set beforehand, as do its trends. It had no case like this one, so this counts as unchecked."], "doubts": ["Some of these results are doubtful; see the notes after them."], "vertical_ionisation_energy_eV": {"ωB97M-V": 10.0, "PBE0-D3(BJ)": 9.7, "r²SCAN-D4": 9.42, "B2GP-PLYP-D3(BJ)": 9.54, "CCSD(T)": 9.77}, "Hartree–Fock_orbitals_[binding_eV,kinetic_eV,electrons]": [[11.4, 27.6, 4, "moved to the ionisation energy"], [12.1, 31.8, 2], [12.2, 37.8, 2], [12.8, 29.1, 2], [12.9, 23.3, 2], [13.7, 23.9, 2], [14.6, 35.4, 2], [14.9, 36.6, 2], [16.4, 61.7, 2], [17.1, 63.8, 4], [28.2, 14.7, 2], [29.5, 15.9, 4], [68.3, 65.3, 6], [105.9, 43.4, 2]], "BEB_cross_section_Å²": {"10 eV": 0.000509, "12 eV": 0.588, "15 eV": 2.33, "20 eV": 5.82, "30 eV": 10.3, "50 eV": 13.9, "70 eV": 14.6, "100 eV": 14.1, "200 eV": 11.1, "500 eV": 6.53, "1000 eV": 3.96}, "its_peak": {"eV": 72, "Å²": 14.6}, "BEB_rate_coefficient_for_Maxwellian_electrons_m³_per_s": {"kT = 2 eV": {"value": 3.7e-16, "with_the_methods'_highest_and_lowest_ionisation_energies": [3.7e-16, 4.9e-16]}, "kT = 3 eV": {"value": 3.1e-15, "with_the_methods'_highest_and_lowest_ionisation_energies": [3.1e-15, 3.7e-15]}, "kT = 5 eV": {"value": 2e-14, "with_the_methods'_highest_and_lowest_ionisation_energies": [2e-14, 2.3e-14]}, "kT = 10 eV": {"value": 1e-13, "with_the_methods'_highest_and_lowest_ionisation_energies": [1e-13, 1.1e-13]}}, "on_G₀W₀'s_levels": {"G₀W₀_levels_[binding_eV,kinetic_eV,electrons,make-up]": [[10.0, 44.9, 2, "44% Br 4p, 31% Rh 4d"], [10.1, 47.4, 2, "34% Rh 4d, 34% Br 4p"], [10.3, 52.0, 2, "46% Rh 4d, 38% Cl 3p"], [11.1, 24.4, 2, "57% Cl 3p, 41% Br 4p"], [11.7, 27.8, 2, "57% Cl 3p, 30% Br 4p"], [12.0, 23.7, 2, "86% Cl 3p"], [12.9, 24.6, 2, "42% Br 4p, 42% Cl 3p"], [13.5, 43.0, 6, "46% Rh 4d, 37% Cl 3p"], [14.0, 45.0, 4, "51% Rh 4d, 43% Cl 3p"], [24.3, 15.2, 2, "89% Br 4s"], [25.1, 16.1, 4, "89% Cl 3s"], [59.3, 65.4, 6, "99% Rh 4p", "DFT's"], [92.7, 43.9, 2, "99% Rh 4s", "DFT's"]], "BEB_cross_section_Å²": {"12 eV": 0.698, "15 eV": 3.03, "20 eV": 7.08, "30 eV": 12.1, "50 eV": 16.0, "70 eV": 16.7, "100 eV": 16.1, "200 eV": 12.6, "500 eV": 7.38, "1000 eV": 4.46}, "its_peak": {"eV": 70, "Å²": 16.7}, "BEB_rate_coefficient_for_Maxwellian_electrons_m³_per_s": {"kT = 2 eV": 4.5e-16, "kT = 3 eV": 3.8e-15, "kT = 5 eV": 2.5e-14, "kT = 10 eV": 1.2e-13}, "agreement": "Its first level, at 10.03 eV, is 1% below ωB97M-V's vertical ionisation energy without its spin–orbit shift. Its peak is 15% above that on Hartree–Fock's levels, and its rate at kT = 3 eV is 23% above theirs."}, "in_ωB97M-V": {"dipole_moment_D": 2.2, "mean_polarisability_Å³": 13.6}, "atoms_in_ωB97X-D3(BJ)_Å": "Rh 0.000 0.000 0.000; Cl 0.801 -1.556 1.262; Cl -1.621 0.881 1.118; Br 1.617 1.615 0.128", "notes_on_the_results": {"doubts": ["The methods disagree on the spin of RhCl2Br: the triplet is lower in PBE0-D3(BJ) and r²SCAN-D4, by up to 0.27 eV. The relaxed RhCl2Br is taken as the singlet in every method.", "The methods disagree on the spin of RhCl2Br: the quintet is lower in r²SCAN-D4, by up to 0.03 eV. The relaxed RhCl2Br is taken as the singlet in every method."]}, "run_times": ["ωB97X-D3(BJ) relaxations of a neutral species, with its vibrations, and its single points in four functionals and with spin–orbit coupling, and its ions at that structure, its Hartree–Fock orbitals and its dipole in small fields, in PySCF (4 atoms): 2,338 s on 4 vCPUs (AMD EPYC).", "a repeat of a neutral's Hartree–Fock orbitals, in PySCF (4 atoms): 20 s on 16 vCPUs (AMD EPYC).", "ωB97X-D3(BJ) single points of a neutral and its cation, with the neutral's Hartree–Fock orbitals and G0W0 levels, in PySCF (4 atoms): 54 s on 4 vCPUs (AMD EPYC)."]}